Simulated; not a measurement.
{"formula": "Cs4CeY3S8", "space_group": "R-3m", "property": "magnetic ordering temperature, exchange couplings and magnons", "method": {"name": "r²SCAN+rVV10 fit to collinear orders' energies, with a classical Monte Carlo", "program": "The DFT code and UppASD 6.0.2", "known_error": "Our tests had too few crystals with such spins to give its error."}, "notes": ["These values belong to the calculated collinear order, which may well not be the real one, and another order would have others.", "The couplings are from the energies of collinear orders, with the relaxed crystal held. 6 runs were made, in cells of up to 32 atoms. The k-meshes have 24 to 25 points.", "The Curie–Weiss temperature is much rougher than an ordering temperature, and can have the wrong sign where couplings compete.", "With the same couplings, quantum spins S would have mean-field and Curie–Weiss temperatures (S + 1)/S times as large as these classical ones.", "The remaining notes are on the crystal's structure and ground state.", "r²SCAN leaves the 4f electron of trivalent Ce at the Fermi level, which can make an insulator a metal. A partly filled 4f shell has several states in r²SCAN, and a calculation can end in one that is up to 0.1 eV per atom above the lowest.", "Beside the open 4f shell of trivalent Ce, Eu or Yb, the gap in r²SCAN+rVV10 usually opens at the 4f levels, and was 4 to 8 times too narrow in our tests on five oxides.", "r²SCAN+rVV10 can choose the wrong magnetic order, or give one to a crystal that really has none."], "caution": "Some of these results are doubtful; see the notes after them.", "structure": {"cell": {"a": 8.223, "c": 24.068}, "sites": [["Cs", "3a", 0, 0, 0], ["Cs", "9e", 0.5, 0, 0], ["Ce", "3b", 0, 0, 0.5], ["Y", "9d", 0.5, 0, 0.5], ["S", "6c", 0, 0, 0.2275], ["S", "18h", 0.1623, 0.8377, 0.1051]], "relaxed_in": "r²SCAN+rVV10", "starting_structure": "a calculated one from the Alexandria database"}, "values": {"curie_temperature_K": null}, "ground_state": {"method": "r²SCAN+rVV10", "program": "dft", "energy_above_hull_meV_per_atom": 7, "magnetic_order": "ferromagnetic", "kind_of_order_is_decided_in_this_method": false}, "notes_on_the_results": {"notes": ["The fit is too poor for any of the figures below to be given as a value. Such a misfit comes from couplings of more than two spins, from orbitals that are filled differently in different orders, or from longer couplings than could be fitted.", "They are fitted to E = −Σ J e·e over pairs of unit vectors, so a positive J favours parallel spins. There are 2 couplings, out to 9.3 Å, which take in those of longer bonds. Of the couplings, 1 is too small to tell from none, and taken as none. The fit misses the energies by 0.01 meV per spin, where those energies span 0.08 meV per spin. The spins are Ce 1.0 μB, by the orders' net moments. Spin–orbit coupling is left out, and the functional describes the f moments of Ce badly, so what follows may be far from the truth.", "The chief couplings in meV, each with the first atom's number of such neighbours: Ce–Ce −0.02 (6 at 8.22 Å).", "All of one atom's couplings add up to: Ce −0.11 meV.", "Cooled in UppASD, the model ends in a spiral or canted state, 0.08 meV per spin below this order. In that state the Ce–Ce pairs at 8.22 Å that are parallel in this order have a mean cosine of −0.50.", "In a classical Monte Carlo (UppASD) the cooled state orders at 0.07 K, against 0.21 K in mean field. That state isn't the collinear order that was calculated. In one direction its order has next to no stiffness, since its layers or chains are hardly coupled or since couplings cancel, and a lone layer or chain of such spins never quite orders. So the Monte Carlo's figure is only an estimate: the temperature at which the order spreads across the finite sample that was simulated, or across one of its layers. Whether and where the real crystal orders would depend on its anisotropy and on quantum fluctuations, which are left out. The Curie–Weiss temperature is −0.42 K for these classical spins.", "The remaining notes are on the crystal's structure and ground state.", "The magnetic order is undecided, since the lowest states are too close to rank with confidence. The spins lie 8.2 Å or more apart and hardly couple, so they would be paramagnetic at all but the lowest temperatures."]}, "run_times": {"this_property": ["r²SCAN+rVV10 single point, 6 runs (32 atoms, spin-polarised): from 30 s (25 k-points) to 92 s (24 k-points) on 16 vCPUs, summing to 5.2 min.", "UppASD, classical Heisenberg Monte Carlo temperature scan with the model's ground state (1 spin and 3 couplings per cell, supercells of some thousands of spins): 62 s on 16 vCPUs (AMD EPYC).", "Together these used 1.7 vCPU-hours."]}}